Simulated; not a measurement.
{"material": "amorphous Si₆₉Ba₂₅Al₆ oxide", "nominal_atomic_percent": {"Al": 2.21, "Ba": 9.19, "O": 63.24, "Si": 25.37}, "how_its_cells_were_made": "The learned potential PET-MAD-S 1.6 cooled 6 melts of about 98 atoms (starting temperature 4000 to 4400 K) at 87 to 97 K/ps, with its pressure corrected to DFT's, to 45% of their starting temperature, and then to 300 K in a few ps. VASP, in r²SCAN+rVV10 without spin, then relaxed each glass's atoms and volume at 0 K. Springs kept the hot anions from pairing. So fast a quench leaves more disorder than a real glass has, and the composition may really crystallise or unmix.", "cell": "Number 6 of 6. One cell's values scatter about the glass's.", "atoms_in_the_cell": {"Al": 2, "Ba": 9, "O": 62, "Si": 25}, "structure": {"method": "A learned potential's quench, last relaxed in r²SCAN+rVV10 by our DFT code.", "cubic_cell_side_angstrom": 11.757, "positions_angstrom": {"Al": [[3.74, 4.32, 11.59], [3.05, 6.62, 6.81]], "Ba": [[7.43, 7.88, 11.64], [7.52, 10.07, 8.38], [11.23, 9.49, 10.9], [6.54, 7.33, 4.81], [4.8, 3.65, 7.52], [4.0, 10.97, 6.15], [8.69, 3.64, 1.6], [0.89, 3.72, 2.5], [10.64, 4.88, 10.72]], "O": [[6.72, 10.24, 1.92], [10.93, 5.42, 1.57], [5.05, 8.3, 2.58], [5.31, 1.38, 4.69], [0.73, 7.36, 0.69], [2.37, 8.32, 3.09], [0.44, 2.47, 10.28], [4.51, 6.46, 7.76], [10.59, 5.96, 5.02], [10.56, 7.8, 6.92], [10.48, 3.58, 3.75], [5.23, 4.92, 10.91], [3.15, 3.09, 10.54], [8.31, 5.06, 4.03], [0.57, 7.86, 4.94], [6.0, 4.85, 3.02], [9.28, 10.16, 2.65], [7.27, 2.76, 3.74], [4.27, 10.84, 2.65], [2.34, 0.7, 9.98], [8.06, 7.79, 2.6], [6.69, 5.85, 8.95], [9.27, 3.98, 6.13], [5.85, 9.86, 4.52], [9.63, 8.43, 4.67], [3.87, 3.67, 4.08], [3.13, 1.78, 5.87], [7.61, 0.25, 3.61], [3.68, 6.04, 2.9], [11.46, 7.28, 9.29], [3.65, 0.49, 0.53], [9.98, 7.34, 0.05], [4.03, 3.81, 1.48], [8.49, 0.44, 1.16], [11.56, 3.91, 7.35], [3.39, 7.59, 0.77], [10.61, 0.44, 11.24], [3.18, 1.39, 3.1], [1.18, 1.09, 0.57], [9.07, 8.17, 9.12], [6.65, 7.92, 7.16], [1.75, 10.35, 11.5], [2.36, 4.94, 6.71], [9.76, 5.64, 8.22], [1.82, 7.49, 7.67], [3.23, 7.52, 5.36], [7.48, 1.06, 8.22], [2.1, 7.45, 10.27], [7.91, 5.03, 11.21], [2.02, 2.84, 8.25], [10.78, 8.03, 2.46], [5.8, 8.28, 9.57], [8.41, 1.7, 10.67], [9.31, 3.12, 8.66], [6.78, 3.33, 9.44], [2.16, 9.98, 5.18], [2.29, 5.32, 0.09], [10.9, 2.79, 0.73], [6.22, 4.52, 5.65], [5.65, 1.29, 2.14], [1.23, 5.24, 9.04], [8.58, 10.64, 10.76]], "Si": [[10.08, 7.26, 8.35], [10.82, 7.53, 5.35], [1.27, 6.9, 9.01], [2.01, 2.28, 9.79], [8.04, 11.12, 2.31], [2.06, 8.48, 4.7], [6.68, 4.81, 10.2], [9.76, 4.61, 4.7], [3.78, 2.08, 4.48], [8.94, 0.31, 11.34], [9.36, 8.56, 3.06], [7.97, 2.22, 9.15], [1.34, 4.23, 7.74], [3.59, 7.59, 2.37], [10.98, 6.98, 1.25], [5.5, 9.83, 2.97], [6.9, 4.26, 4.28], [9.95, 4.14, 7.56], [4.4, 4.59, 2.82], [2.25, 0.07, 11.53], [6.46, 1.38, 3.56], [11.61, 1.68, 11.61], [5.87, 7.2, 8.38], [2.13, 6.91, 0.03], [4.15, 0.58, 2.05]]}}, "density": {"method": "The volume that VASP's r²SCAN+rVV10 gave after the learned potential's quench.", "known_error": "It was 4% from the measured density (root mean square) in 45 oxide glasses and dense films.", "g_per_cm3": 3.05}, "thermal_conductivity": {"method": "Calculated by the harmonic theory of Allen and Feldman, in r²SCAN+rVV10 without spin, by our plane-wave PAW DFT code. That relaxed the cell's atoms again at its volume, to 0.003 eV/Å, and found its force constants by perturbation theory, at 500 eV and Γ. They were interpolated to 4×4×4 wavevectors, with the long-ranged forces of the Born charges. A mode's diffusivity sums its couplings to the others by the heat flux, and we gave that sum's delta function a Gaussian's standard deviation of 1.4 meV, which is four spacings of the lower half of the modes. The modes have Bose–Einstein statistics, and the structure is frozen at every temperature. Anharmonicity, the long free paths of sound waves, any electrons' heat and a film's interfaces are left out.", "known_error": "It usually reads low, and it failed its check on films. For about 55 bulk oxide glasses at room temperature, it gave a median 0.8 of the measured value, and 0.65 to 1.1 for eight in ten. About a quarter of those were measured as diffusivities, which we multiplied by our own heat capacities. For 19 oxide and nitride films the median was 0.8 too, but that range was 0.5 to 1.6, and it predicted the changes between one laboratory's films no better than assuming none. In–Zn and In–Ga–Zn oxides read 0.45 to 0.75, and no oxide of Hf or Zr could be checked. Other temperatures are nearly unchecked, and the cold values can be much lower still, as Si₃N₄'s was at 100 K.", "at_300_k_w_per_m_k": 0.548, "along_x_y_and_z_at_300_k_w_per_m_k": [0.603, 0.529, 0.511], "by_temperature_w_per_m_k": {"100 K": 0.292, "150 K": 0.388, "200 K": 0.456, "250 K": 0.507, "300 K": 0.548, "400 K": 0.606, "500 K": 0.643, "600 K": 0.668}}, "dielectric_response": {"method": "Perturbation theory in r²SCAN+rVV10 by our DFT code, on a shifted 2×2×2 mesh, with the ions' part from the harmonic modes at Γ. One soft mode can dominate that part in a cell.", "known_error": "These weren't themselves checked against measurements. In 356 oxide cells both constants were a median 2% above those of a method in VASP, whose static constant erred by about 25% against measured oxides. That one was 1.6 to 1.8 times too high for five of nine films with much La or Zr, and only 0.4 to 0.6 of the four highest measured constants, those of Nb₂O₅, SrTa₂O₆, LaLuO₃ and a bismuth borate.", "electronic_dielectric_constant": 2.37, "static_dielectric_constant": 6.99, "mean_born_charges_e": {"Al": 2.61, "Ba": 2.54, "O": -1.69, "Si": 3.07}}, "run_times": ["r²SCAN+rVV10 relaxation, perturbation theory with a field and Allen–Feldman sums in our DFT code (98 atoms): 498 s on 16 vCPUs (AMD EPYC)."]}